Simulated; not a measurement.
{"property": "capture of carriers at a defect's level", "host": "orthorhombic Si₂N₂O", "formula": "Si2N2O", "space_group": "Cmc2_1", "defect": "B on a site of Si", "symbol": "B_Si", "level": "(0/-1)", "series": ["Capture at the levels of B_Si in orthorhombic Si₂N₂O", "Capture at the (0/-1) level of B_Si in orthorhombic Si₂N₂O, alone and with a neighbouring defect", "Capture at the (0/-1) level of defects on a site of Si in orthorhombic Si₂N₂O", "Capture at the (0/-1) level of B on a cation's site, in several hosts"], "method": "Every value is calculated by DFT, and not measured, in our plane-wave PAW DFT code. Each is under its method's name: the screened hybrid HSE06; DD-r²SCAN, which is r²SCAN with a share of 1/ε∞ = 0.311 of unscreened exact exchange; the middle-range hybrid HISS; or plain r²SCAN, whose gap is too narrow. The cell has 160 sites, on r²SCAN's lattice, with one mean-value k-point and smooth cutoffs centred on 510 eV (HSE06 and HISS) and 540 eV (DD-r²SCAN and r²SCAN). Each charge's start came from a search of many sites, shapes and spins in r²SCAN and HSE06, on an earlier build. HSE06 relaxed those starts. To find two states that a downhill path joins, one charge's structure is then given the other charge and relaxed. Each method relaxed both states at those spins, and followed each along the line through the minima, with closed shells kept unpolarised. Lower electronic states were searched for at both minima's structures, and not at the other points. The points take a looser SCF tolerance than the default, which moved a test's energy by under 0.2 meV. Where the carrier leaves its orbital on the defect, the difference of the two curves is extended as a straight line. Levels have Kumagai and Oba's correction (Phys. Rev. B 89, 195205), and count from that method's own band edges. The ions beyond the cell are added, as a second vibration that a point charge displaces, to the relaxation energies, Huang–Rhys factors, light, barriers and cross-sections. Cross-sections follow Alkauskas, Yan and Van de Walle (Phys. Rev. B 90, 075202), on each method's anharmonic curves. All take HSE06's electron–phonon coupling with the bands within 26 meV of the edge, uncorrected for the cell's charge, and a point charge's Sommerfeld factor at HSE06's harmonic mean mass. That analysis is by our own code. There is no spin–orbit coupling, dispersion term, vibrational entropy or narrowing of the gap by vibrations.", "lab_check": {"result": "This kind missed most of the marks that were set before it was compared with measurements. Only its levels passed. The figures are HSE06's, mostly for Si, Ge and GaN, and no gate oxide or silicon nitride was checked.", "levels": "Passed in HSE06 and DD-r²SCAN, and missed in the other two. 55 of 57 were found, and missed by 0.13 eV on average (10% of the gap), and by up to 0.67. DD-r²SCAN's missed by 0.13, HISS's by 0.18 and r²SCAN's by 0.28. Differences within a host missed by 0.14 eV, which is 90% of their mean size, though those over 0.2 eV had the right sign in 93% of pairs. The only three in oxides (Ga₂O₃ and ZnO) were all about 0.4 eV too shallow (34 to 71% of their depth). HSE06's gaps of GaN and AlN are 8% too narrow, and the other hybrids' 5 to 16% too wide. Oxides' gaps may be further off.", "relaxation_energies": "Missed. 20 were too large by 0.17 eV on average (53% of the measured mean), as an offset and not a factor, and the other hybrids' were larger still. In GaN about 0.07 eV of that comes from how the measured ones are defined. Changes within a host were good to 28%, and those over 0.1 eV had the right sign in 96% of pairs. Ten phonon energies were 37% too low, largely as they leave out the ions beyond the cell.", "light": "Missed. All 16 energies were too low, by 0.45 eV on average (17%; DD-r²SCAN's missed by 12% and HISS's by 11%) and by up to 1.3 in ZnO, though changes over 0.2 eV within a host all had the right sign. Ten widths in GaN were within 11% on average, but their order was unreliable.", "cross_sections": "Missed badly. 30 of 44 got a value. The 16 that release under three times their relaxation energy were off by a median factor of 10, and by up to 10⁵. The other 14 were off by a median factor of about 6,000, and by up to 10¹⁰ or more, nearly all too low, as were all 7 at attractive centres.", "barriers": "Missed. The cross-sections' own had a value for only 11, which missed by 0.02 eV on average, or as much as their size. Of the 16 classical barriers on the curves, 8 were under 0.1 eV, and the rest were 0.12 to 2.3 eV. So a high barrier or a small cross-section here doesn't show that the real capture is slow."}, "known_error": "A random sample, of 69 levels of 25 defects, was repeated in HSE06 in a cell about twice as large, at one k-point. In gaps over 2 eV the levels moved by 0.3% of the gap on average, the relaxation energies by 1.5% of their mean and the barriers by 5% of theirs. In narrower gaps those were 1.3%, 7% and 27%, the last mostly in a few cases. Cross-sections typically moved under twofold, but at worst by over 10⁵ (in Ge). By the later, fuller set of those repeats, about one in nine distances between the minima, and one in seven Huang–Rhys factors, moved by 10% or more. Searching 26 crossings in all coordinates changed their barriers by about 20% of their mean, and lowered 5 by over 0.1 eV. In a small cell, VASP's HSE06 repeated 172 sums of the two relaxation energies to 0.3% of their mean in the wider gaps, and to 0.5% in the narrower. In one more it ended in another electronic state, and was 55% higher. A barrier that rests on an extended curve is rough. Searching 61 defects again, with three times the random moves, found a lower state at 7 of their 183 stable charges (4%).", "definitions": "Q is the mass-weighted distance along the straight line from the higher charge's minimum (x = 0) to the lower's (x = 1). A charge's relaxation energy is its energy at the other's structure above its own minimum. Its phonon energy is from the cell's curvature along Q about that minimum, and its Huang–Rhys factor counts the phonons in its relaxation. A barrier on the curves is the least classical energy at which the two states meet, with the carrier at its band's edge. Tunnelling or a crossing off the line can make a real activation energy far lower, and a repulsive centre's field adds to it. Marcus's is (released − λ)²/4λ, for the mean relaxation energy λ, where the two are within twofold. A capture is inverted if it releases more than the final charge's relaxation energy. Light's energies are vertical ones, between the level and that band's edge. They're given where they lie in the gap and both charges keep the carrier on the defect, and don't show that it glows. A width is at half height, for a Gaussian. It takes one vibration along the line for all those in the cell, and so is narrower than they would give wherever soft and stiff ones both take part. A cross-section is for direct capture by many phonons alone, into one final structure, and is the coefficient over √(3kT/m), with the density-of-states mass. It leaves out capture through excited or hydrogen-like states, other vibrations, Auger capture and light, so a real one can be far larger. The carrier is taken to be in its band, though many oxides trap holes by themselves. A host's atom between the sites, with an empty site beside it, has sometimes just swung aside by about 1 Å, with its bonds whole. A small v is a vacancy.", "notes_with_values_in_HSE06_unless_they_name_another_method": ["Some of these results are doubtful; see the notes after them."], "band_gap_eV": {"HSE06": 6.6, "DD-r²SCAN": 8.05, "HISS": 7.43, "r²SCAN": 5.63}, "level_above_valence_band_eV": {"HSE06": 1.07, "DD-r²SCAN": 1.99, "HISS": 1.56, "r²SCAN": 0.61}, "distance_between_the_minima_u½Å": {"HSE06": 1.12, "DD-r²SCAN": 1.18, "HISS": 1.18, "r²SCAN": 0.84}, "longest_move_of_an_atom_Å": {"HSE06": 0.1, "DD-r²SCAN": 0.14, "HISS": 0.13, "r²SCAN": 0.07}, "part_of_each_relaxation_energy_from_ions_beyond_the_cell_eV": 0.24, "states": [{"charge": 0, "net_spin_μB": 1, "structure_in_HSE06": "One B lies on a 4-fold site of Si, with 1 O at 1.45 Å and 3 N at 1.56 to 1.70 Å.", "relaxation_is_a_rough_one_from_an_extended_curve_in": "r²SCAN", "relaxation_energy_eV": {"HSE06": 0.71, "DD-r²SCAN": 1.06, "HISS": 1.09, "r²SCAN": 0.44}, "phonon_energy_meV": {"HSE06": 65, "DD-r²SCAN": 71, "HISS": 72, "r²SCAN": 51}, "Huang_Rhys_factor": {"HSE06": 9.2, "DD-r²SCAN": 13.0, "HISS": 14.0, "r²SCAN": 5.8}}, {"charge": -1, "net_spin_μB": 0, "structure_in_HSE06": "One B lies on a 4-fold site of Si, with 1 O at 1.48 Å and 3 N at 1.59 to 1.61 Å.", "relaxation_energy_eV": {"HSE06": 1.07, "DD-r²SCAN": 1.25, "HISS": 1.26, "r²SCAN": 0.6}, "phonon_energy_meV": {"HSE06": 77, "DD-r²SCAN": 81, "HISS": 82, "r²SCAN": 66}, "Huang_Rhys_factor": {"HSE06": 13.0, "DD-r²SCAN": 14.0, "HISS": 14.0, "r²SCAN": 7.3}}], "electron_capture": {"reaction": "B_Si(0) + e⁻ → B_Si(-1)", "centre": "neutral", "energy_released_eV": {"HSE06": 5.53, "DD-r²SCAN": 6.06, "HISS": 5.87, "r²SCAN": 5.02}, "barrier_on_the_curves_eV": {"HSE06": "over 2.5", "DD-r²SCAN": "over 2.5", "HISS": "over 2.5", "r²SCAN": "over 2.5"}, "Marcus's_barrier_eV": {"HSE06": "over 2.5", "DD-r²SCAN": "over 2.5", "HISS": "over 2.5", "r²SCAN": "over 2.5"}, "emitted_light_eV": {"HSE06": 4.46, "DD-r²SCAN": 4.81, "HISS": 4.61, "r²SCAN": 4.42}, "its_width_at_0_K_eV": {"HSE06": 0.73, "DD-r²SCAN": 0.78, "HISS": 0.78, "r²SCAN": 0.58}, "absorbed_light_that_frees_the_carrier_eV": {"HSE06": 6.24, "DD-r²SCAN": 7.12, "HISS": 6.96}, "doubts_on_the_cross_section": "In HSE06 the capture releases over three times its relaxation energy, where one vibration gives far too little, and other routes usually take over.", "direct_multiphonon_cross_section_at_300_K_cm²": {"HSE06": "under 1e-24", "DD-r²SCAN": "under 1e-24", "HISS": "under 1e-24", "r²SCAN": "under 1e-24"}, "in_HSE06": {"coupling_eV_per_u½Å": 0.013, "coupling_taken_at": "B_Si(-1)", "Sommerfeld_factor_at_300_K": 1.0}}, "hole_capture": {"reaction": "B_Si(-1) + h⁺ → B_Si(0)", "centre": "attractive", "energy_released_eV": {"HSE06": 1.07, "DD-r²SCAN": 1.99, "HISS": 1.56, "r²SCAN": 0.61}, "barrier_rests_on_an_extended_curve_in": "HSE06, DD-r²SCAN, HISS and r²SCAN", "barrier_on_the_curves_eV": {"HSE06": 0.08, "DD-r²SCAN": "0.2 to 0.4, by where the extension begins", "HISS": 0.08, "r²SCAN": 0.02}, "Marcus's_barrier_eV": {"HSE06": 0.01, "DD-r²SCAN": 0.15, "HISS": 0.03, "r²SCAN": 0.0}, "emitted_light_eV": {"HSE06": 0.35, "DD-r²SCAN": 0.93, "HISS": 0.47}, "absorbed_light_that_frees_the_carrier_eV": {"HSE06": 2.14, "DD-r²SCAN": 3.24, "HISS": 2.82, "r²SCAN": 1.2}, "doubts_on_the_cross_section": "With the coupling at B_Si(-1) instead, HSE06 gives 2.8e-13 cm². A value over 1.8e-14 cm² passes what s-wave scattering allows at 300 K, so it only shows that the capture is very fast.", "direct_multiphonon_cross_section_at_300_K_cm²": {"HSE06": 3e-12, "HISS": 2.6e-12, "r²SCAN": 4.4e-12}, "its_range_among_the_hybrids_in_decades": 0.1, "in_HSE06": {"coupling_eV_per_u½Å": 0.21, "coupling_taken_at": "B_Si(0)", "Sommerfeld_factor_at_300_K": 41.0, "coefficient_at_300_K_cm³_per_s": 2.3e-05, "cross_section_cm²": {"150 K": 5.9e-12, "450 K": 2.2e-12}, "its_activation_energy_near_300_K_eV": -0.02}}, "agreement_between_methods": {"the_level_lies": {"in the gap's lower half": "HSE06, DD-r²SCAN, HISS and r²SCAN"}, "the_lower_barrier_on_the_curves_is": {"the hole's": "HSE06, HISS and r²SCAN"}, "the_electron's_capture_is": {"inverted": "HSE06, DD-r²SCAN, HISS and r²SCAN"}, "the_hole's_capture_is": {"inverted": "HSE06, DD-r²SCAN, HISS and r²SCAN"}, "range_of_λ_among_the_hybrids_as_percent_of_its_mean": 27}, "atoms_in_HSE06": {"orbital_that_takes_the_carrier": "By Löwdin's projections at x = 0.5 and one k-point, which can make like atoms differ, it has 59% on N3 (mostly p) and 10% on N2 (mostly p), and 2% on the half of the atoms that is furthest from the defect.", "bonds_and_near_distances_that_change_most_Å_from_0_to_-1": ["N3–B1 1.705 → 1.605", "Si2–N3 1.809 → 1.711", "Si1–N3 1.792 → 1.705", "N2–B1 1.560 → 1.601", "N1–B1 1.558 → 1.592", "O1–B1 1.449 → 1.481"], "columns": "atom | place at x = 0, in Å from the defect's middle | move to x = 1, in Å | moments at x = 0 and 1, in μB | Bader charges likewise", "nearest_atoms": ["B1 | 0.00 0.00 0.00 | 0.05 -0.08 0.04 | 0.01 0.00 | 2.33 2.32", "O1 | -1.38 -0.35 0.26 | -0.01 0.01 -0.01 | 0.04 0.00 | -1.64 -1.66", "N1 | 0.39 0.05 -1.51 | 0.00 -0.01 0.00 | 0.02 0.00 | -2.33 -2.33", "N2 | 0.43 1.29 0.75 | -0.02 0.01 0.00 | 0.04 0.00 | -2.31 -2.33", "N3 | 0.84 -1.28 0.76 | 0.05 0.02 -0.01 | 0.69 0.00 | -1.69 -2.33", "Si1 | 1.30 -1.17 2.49 | -0.01 0.00 -0.09 | 0.04 0.00 | 3.23 3.23", "Si2 | 1.31 -2.85 0.01 | -0.03 0.08 0.04 | 0.04 0.00 | 3.22 3.23", "N4 | 0.96 2.78 -1.62 | 0.00 0.00 0.00 | 0.00 0.00 | -2.39 -2.40", "O2 | 2.88 -0.86 2.57 | 0.00 -0.01 0.10 | 0.02 0.00 | -1.68 -1.69"]}, "curves_in_HSE06": {"columns": "x | Q in u½Å | the cell's energy in eV above its own minimum, of B_Si(0) | of B_Si(-1). Brackets mark a point that the curve leaves out, as one charge's electrons are changing their state there or before it, and a dash one that wasn't obtained.", "points": ["-2.05 | -2.29 | 2.588 | 6.524", "-1.49 | -1.66 | 1.391 | 4.537", "-0.97 | -1.08 | 0.597 | 2.960", "-0.48 | -0.54 | 0.149 | 1.747", "0.00 | 0.00 | 0.000 | 0.825", "0.25 | 0.28 | 0.038 | 0.473", "0.50 | 0.56 | 0.145 | 0.214", "0.75 | 0.84 | 0.299 | 0.055", "1.00 | 1.12 | 0.472 | 0.000", "1.40 | 1.57 | (0.799) | 0.149", "1.80 | 2.01 | (1.324) | 0.611", "2.20 | 2.46 | – | 1.412", "2.61 | 2.92 | – | 2.612"]}, "host_crystal": {"primitive_cell_Å": ["0.0000 0.0000 4.8559", "4.4423 2.7505 0.0000", "-4.4423 2.7505 0.0000"], "supercell_matrix": [[-2, 2, 1], [-2, -2, -1], [0, -2, 1]], "nearest_image_Å": 13.5, "means_over_directions_in_r²SCAN": {"optical_permittivity": 3.21, "static_permittivity": 5.98, "mean_longitudinal_optical_phonon_meV": 130}, "masses_of_one_band_and_valley_in_HSE06": {"electron": {"density_of_states": 0.46, "harmonic_mean": 0.46}, "hole": {"density_of_states": 2.3, "harmonic_mean": 2.3}}}, "notes_on_the_results": {"notes_with_values_in_HSE06_unless_they_name_another_method": ["In DD-r²SCAN the range of the hole's barrier includes an extension from a point at which two orbitals seem to mix, which tends to be too high.", "In DD-r²SCAN the curves leave out one or more points at or between the minima, from where the energy or slope breaks from their trend, so barriers beyond that are less sure."]}, "run_times": ["HSE06 relaxation and search for lower electronic states in our DFT code, 3 runs (160 atoms): 16 to 22 s each on one H100.", "HSE06 in our DFT code: both charges' relaxations, the points of both curves, and the searches for lower electronic states (160 atoms): 144 s on one H100.", "HSE06 relaxation of the perfect supercell, and band edges in the primitive cell, in our DFT code (160 atoms): 15 s on one H200.", "HSE06 electron–phonon couplings with the band edges in our DFT code (160 atoms): 119 s on one H100.", "DD-r²SCAN in our DFT code: both charges' relaxations, the points of both curves, and the searches for lower electronic states (160 atoms): 181 s on one H100.", "DD-r²SCAN relaxation of the perfect supercell, and band edges in the primitive cell, in our DFT code (160 atoms): 26 s on one H200.", "HISS in our DFT code: both charges' relaxations, the points of both curves, and the searches for lower electronic states (160 atoms): 252 s on one H100.", "HISS relaxation of the perfect supercell, and band edges in the primitive cell, in our DFT code (160 atoms): 36 s on one H200.", "r²SCAN in our DFT code: both charges' relaxations, the points of both curves, and the searches for lower electronic states (160 atoms): 577 s on 32 vCPUs (AMD EPYC 9755).", "r²SCAN relaxation of the perfect supercell, and band edges in the primitive cell, in our DFT code (160 atoms): 18 s on 32 vCPUs (AMD EPYC)."]}